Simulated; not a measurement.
{"material": "HfNi4As2", "space_group": "P4_2/mnm (136)", "method": "Plane-wave PAW DFT in our DFT code, on a perfect, fully ordered crystal, which may really be disordered, or stable only at another pressure or temperature. The main method, r²SCAN, relaxed it at 0 K within its space group, and searched its primitive cell for a lower electronic or magnetic state. Its Fermi surface is in r²SCAN, PBEsol, LAK (the meta-GGA of Lebeda, Aschebrock and Kümmel), HSE06 and r²SCAN with spin–orbit coupling, all from that structure and any moments, with no further search. Spin–orbit coupling is left out unless it's named. The interpolated bands were cut into sheets at a row of energies, for a thermal mean at 295 K, and Chambers's formula was summed over the electrons' semiclassical orbits on them, without magnetic breakdown. Except in any section on phonons, the scattering isn't calculated. Every state is assumed to have either the same mean free path λ or the same relaxation time, whose size then cancels from the weak-field Hall coefficient. In PBEsol, HSE06 and r²SCAN with spin–orbit coupling the sheets are the program's coarser ones, since the run with the usual ones failed. The Hall tensors for assumed scattering in PBEsol, HSE06 and r²SCAN with spin–orbit coupling, at 295 K, and any bands' parts of them, come instead from further runs, in which our own code summed the weak-field limit of Chambers's formula over the sheets' triangles, with no orbits. Those sheets were cut at the usual accuracy.", "definitions": "The Hall tensor R is that of E = (R B) × J, and is negative for electrons. Its mean is a third of its trace. The Hall density is 1/|eR|, from that mean, and counts the carriers only for a single round pocket. ρλ is the resistivity times an equal path, and its mean is that of the mean conductivity. The Hall mobility is the size of the mean R over the mean resistivity, so in an anisotropic metal it mixes directions. It's left out where the anisotropy is extreme, or puts it above the mobility for every choice of axes. The ballistic conductance is per area of the named plane. x lies along a, y in the plane of a and b, and z at right angles to both.", "tests": "Our tests, as shares of a Hall tensor's largest component (or of 0.5e-10 m³/C, if that is more), for assumed scattering: in the main method, finer meshes and sheets moved about 4,000 metals' tensors at 0 K by a median 0.3%, about one in 100 by over 10%, and the worst by 56%. Our own sum over the triangles stands in for the orbits where the usual sheets failed, where ρλ differs over tenfold between directions, or where the tensors at 0 and 295 K lie very far apart. In PBEsol, VASP with BoltzTraP2 repeated 131 cells of up to 8 atoms within a median 2.5% for equal paths and 5% for equal times, though a tenth were over about 20% off, and the worst 73%. The finer settings moved the mean transverse magnetoresistance at 100 T nm by a median 0.3% of itself and up to 20%, where it's over 0.001%. HSE06's k-mesh is twice as coarse as the others', and neither it nor the phonons' meshes were tested.", "lab_check": "Our Hall coefficients missed their lab check, which was fixed beforehand for equal paths. In 15 nonmagnetic compounds at room temperature, two of them silicides and none an aluminide, the main method's differed from the measured ones by a median 59%, with one sign wrong, and 5 of 14 elements' signs were wrong too. For equal times the compounds' differed by 57%, with no sign wrong. With the phonons' own scattering they differed by 39%, with no sign wrong, in the 14 that gave a value. Most of the measurements are of films or were read off figures, and three doubtful ones were left out. Other studies of three of our worst misses, which we looked for only afterwards, differ from those used by up to tenfold and lie nearer to ours, so these figures may overstate our errors up to twofold.", "series": ["Crystals in P4_2/mnm with 4 As, 8 Ni and 2 X in the primitive cell: Hall coefficients"], "doubts": ["Some of these results are doubtful; see the notes after them."], "with_the_phonons'_scattering": "Its phonons weren't calculated, so its stability is unchecked too.", "Hall_coefficient_at_295_K_for_assumed_scattering_1e-10_m3_C": {"r²SCAN": {"equal_mean_free_paths": {"field along a": 0.783, "field along c": -0.014, "mean": 0.517}, "equal_relaxation_times": {"field along a": 1.19, "field along c": 2.83, "mean": 1.74}}, "PBEsol": {"equal_mean_free_paths": {"field along a": 0.833, "field along c": -0.463, "mean": 0.401}, "equal_relaxation_times": {"field along a": 1.34, "field along c": 2.64, "mean": 1.77}}, "LAK": {"equal_mean_free_paths": {"field along a": 0.768, "field along c": 0.229, "mean": 0.588}, "equal_relaxation_times": {"field along a": 1.08, "field along c": 2.8, "mean": 1.66}}, "HSE06": {"equal_mean_free_paths": {"field along a": -0.039, "field along c": 3.5, "mean": 1.14}, "equal_relaxation_times": {"field along a": 0.216, "field along c": 4.05, "mean": 1.49}}, "r²SCAN with spin–orbit coupling": {"equal_mean_free_paths": {"field along a": 0.784, "field along c": -0.52, "mean": 0.349}, "equal_relaxation_times": {"field along a": 1.34, "field along c": 2.58, "mean": 1.76}}}, "its_mean_for_equal_paths": {"sign": "All 5 methods with a value have it positive, though they share that assumption.", "range_across_methods_1e-10_m3_C": 0.791, "as_percent_of_their_mean_size": 130.0}, "from_that_mean": {"r²SCAN": {"sign": "as of holes", "Hall_density_1e22_per_cm3": 12.1, "Hall_density_per_atom": 1.57, "Hall_mobility_for_each_nm_of_path_cm2_V_s": 0.426}, "PBEsol": {"sign": "as of holes", "Hall_density_1e22_per_cm3": 15.6, "Hall_density_per_atom": 2.03, "Hall_mobility_for_each_nm_of_path_cm2_V_s": 0.331}, "LAK": {"sign": "as of holes", "Hall_density_1e22_per_cm3": 10.6, "Hall_density_per_atom": 1.38, "Hall_mobility_for_each_nm_of_path_cm2_V_s": 0.485}, "HSE06": {"sign": "as of holes", "Hall_density_1e22_per_cm3": 5.48, "Hall_density_per_atom": 0.713, "Hall_mobility_for_each_nm_of_path_cm2_V_s": 0.941}, "r²SCAN with spin–orbit coupling": {"sign": "as of holes", "Hall_density_1e22_per_cm3": 17.9, "Hall_density_per_atom": 2.33, "Hall_mobility_for_each_nm_of_path_cm2_V_s": 0.279}}, "by_band_in_r²SCAN_for_equal_paths": {"about": "The bands near the Fermi level, upwards in energy, but for those with next to no part. Two that a screw axis sticks together on a face of the zone count as one.", "bands": [{"percent_of_the_conductivity": 2.5, "part_of_the_mean_Hall_coefficient_1e-10_m3_C": 0.612}, {"percent_of_the_conductivity": 40.1, "part_of_the_mean_Hall_coefficient_1e-10_m3_C": 0.22}, {"percent_of_the_conductivity": 57.5, "part_of_the_mean_Hall_coefficient_1e-10_m3_C": -0.314}]}, "magnetoresistance": {"about": "The rise of the resistivity in a field, in % and to no finer than 0.001, for equal paths. It depends only on the field times the path. A mean is over fields and currents along x, y and z. These values have no lab check.", "transverse_mean": {"r²SCAN": {"100 T nm": 1.7, "1000 T nm": 42.0}, "PBEsol": {"100 T nm": 1.7, "1000 T nm": 43.0}, "LAK": {"100 T nm": 1.8, "1000 T nm": 42.0}, "HSE06": {"100 T nm": 1.7, "1000 T nm": 36.0}, "r²SCAN with spin–orbit coupling": {"100 T nm": 2.4, "1000 T nm": 58.0}}, "longitudinal_mean": {"r²SCAN": {"100 T nm": 0.87, "1000 T nm": 15.0}, "PBEsol": {"100 T nm": 0.87, "1000 T nm": 16.0}, "LAK": {"100 T nm": 0.84, "1000 T nm": 15.0}, "HSE06": {"100 T nm": 0.64, "1000 T nm": 11.0}, "r²SCAN with spin–orbit coupling": {"100 T nm": 0.7, "1000 T nm": 12.0}}, "in_r²SCAN_at_100_T_nm": {"field along x": {"current along x": 1.1, "current along y": 2.0, "current along z": 1.8}, "field along y": {"current along x": 2.0, "current along y": 1.1, "current along z": 1.8}, "field along z": {"current along x": 1.4, "current along y": 1.4, "current along z": 0.41}}}, "Fermi_surface": {"r²SCAN": {"rho_lambda_1e-16_ohm_m2": {"along a": 14.2, "along c": 9.38, "mean": 12.1}, "mean_speed_1e5_m_s": 2.87, "ballistic_conductance_1e15_S_m2": {"(001)": 0.732, "(100)": 0.554, "(110)": 0.556, "(101)": 0.696, "(111)": 0.667}}, "PBEsol": {"rho_lambda_1e-16_ohm_m2": {"along a": 14.2, "along c": 9.35, "mean": 12.1}, "mean_speed_1e5_m_s": 2.71, "ballistic_conductance_1e15_S_m2": {"(001)": 0.734, "(100)": 0.557, "(110)": 0.556, "(101)": 0.697, "(111)": 0.668}}, "LAK": {"rho_lambda_1e-16_ohm_m2": {"along a": 14.1, "along c": 9.45, "mean": 12.1}, "mean_speed_1e5_m_s": 2.9, "ballistic_conductance_1e15_S_m2": {"(001)": 0.729, "(100)": 0.554, "(110)": 0.562, "(101)": 0.693, "(111)": 0.664}}, "HSE06": {"rho_lambda_1e-16_ohm_m2": {"along a": 13.6, "along c": 9.95, "mean": 12.1}, "mean_speed_1e5_m_s": 4.17, "ballistic_conductance_1e15_S_m2": {"(001)": 0.702, "(100)": 0.566, "(110)": 0.578, "(101)": 0.676, "(111)": 0.655}}, "r²SCAN with spin–orbit coupling": {"rho_lambda_1e-16_ohm_m2": {"along a": 15.0, "along c": 9.36, "mean": 12.5}, "mean_speed_1e5_m_s": 2.78, "ballistic_conductance_1e15_S_m2": {"(001)": 0.72, "(100)": 0.525, "(110)": 0.53, "(101)": 0.684, "(111)": 0.656}}}, "at_0_K": {"Hall_coefficient_1e-10_m3_C": {"r²SCAN": {"equal_mean_free_paths": {"field along a": 1.27, "field along c": 0.656, "mean": 1.07}, "equal_relaxation_times": {"field along a": 1.33, "field along c": 2.94, "mean": 1.87}}}, "largest_change_of_a_component_with_finer_meshes_and_sheets_in_r²SCAN": {"equal_mean_free_paths": {"1e-10_m3_C": 0.004, "percent_of_the_largest_component": 0.3}, "equal_relaxation_times": {"1e-10_m3_C": 0.004, "percent_of_the_largest_component": 0.1}}}, "copper_calculated_likewise": {"Hall_coefficient_at_295_K_1e-10_m3_C": {"with_the_phonons'_scattering": {"r²SCAN": -0.399, "PBEsol": -0.389, "RPBE": -0.477}, "equal_mean_free_paths": {"r²SCAN": -0.357, "PBEsol": -0.358, "LAK": -0.35, "HSE06": -0.375}, "equal_relaxation_times": {"r²SCAN": -0.452, "PBEsol": -0.453, "LAK": -0.444, "HSE06": -0.472}}, "transverse_magnetoresistance_at_100_T_nm_percent": {"r²SCAN": 0.027, "PBEsol": 0.027, "LAK": 0.027, "HSE06": 0.028}}, "structure_in_r²SCAN": {"conventional_cell": {"lengths_A": [7.0045, 7.0045, 3.7144], "angles_deg": [90.0, 90.0, 90.0]}, "primitive_vectors_A": [[7.0045, 0.0, 0.0], [0.0, 7.0045, 0.0], [0.0, 0.0, 3.7144]], "fractional_sites": [["Hf", 0.0, 0.0, 0.0], ["Hf", 0.5, 0.5, 0.5], ["Ni", 0.1564, 0.5899, 0.0], ["Ni", 0.8436, 0.4101, 0.0], ["Ni", 0.9101, 0.6564, 0.5], ["Ni", 0.0899, 0.3436, 0.5], ["Ni", 0.3436, 0.0899, 0.5], ["Ni", 0.6564, 0.9101, 0.5], ["Ni", 0.5899, 0.1564, 0.0], ["Ni", 0.4101, 0.8436, 0.0], ["As", 0.2834, 0.2834, 0.0], ["As", 0.7166, 0.7166, 0.0], ["As", 0.2166, 0.7834, 0.5], ["As", 0.7834, 0.2166, 0.5]]}, "notes_on_the_results": {"doubts": ["In HSE06 the program warned of a possible lower state, with a gap or unpaired spins, though true metals can get that warning too. None was searched for."]}, "run_times": ["r²SCAN relaxation of the crystal, with a search for lower electronic states, in our DFT code (14 atoms): 212 s on 32 vCPUs (AMD EPYC).", "r²SCAN Fermi sheets at 295 K, with their orbits in a magnetic field, in our DFT code (14 atoms): 520 s on 16 vCPUs (Intel Xeon).", "r²SCAN Fermi sheets at 0 K, with their orbits in a magnetic field, in our DFT code, 2 runs (14 atoms): 67 to 98 s each on 16 vCPUs (Intel Xeon).", "PBEsol Fermi sheets at 295 K, with their orbits in a magnetic field, in our DFT code, in which at least one calculation stopped for want of memory: 160 s on 16 vCPUs (Intel Xeon).", "PBEsol Fermi sheets at 295 K, with their orbits in a magnetic field, in our DFT code (14 atoms): 50 s on 16 vCPUs (AMD EPYC 9755).", "LAK Fermi sheets at 295 K, with their orbits in a magnetic field, in our DFT code (14 atoms): 294 s on 16 vCPUs (AMD EPYC).", "HSE06 Fermi sheets at 295 K, with their orbits in a magnetic field, in our DFT code, in which at least one calculation stopped for want of memory: 216 s on 16 vCPUs (AMD EPYC).", "HSE06 Fermi sheets at 295 K, with their orbits in a magnetic field, in our DFT code (14 atoms): 115 s on 16 vCPUs (Intel Xeon).", "r²SCAN with spin–orbit coupling Fermi sheets at 295 K, with their orbits in a magnetic field, in our DFT code, in which at least one calculation stopped for want of memory: 392 s on 16 vCPUs (Intel Xeon).", "r²SCAN with spin–orbit coupling Fermi sheets at 295 K, with their orbits in a magnetic field, in our DFT code (14 atoms): 139 s on 16 vCPUs (AMD EPYC).", "PBEsol Fermi sheets at 295 K, for the sum over their triangles, in our DFT code (14 atoms): 282 s on 16 vCPUs (Intel Xeon).", "HSE06 Fermi sheets at 295 K, for the sum over their triangles, in our DFT code (14 atoms): 521 s on 16 vCPUs (AMD EPYC).", "r²SCAN with spin–orbit coupling Fermi sheets at 295 K, for the sum over their triangles, in our DFT code (14 atoms): 673 s on 16 vCPUs (AMD EPYC)."]}